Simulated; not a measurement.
{"formula": "Ag2Ga2Te3Se", "space_group": "C2", "property": "point defect", "of": {"defect": "interstitial H"}, "method": {"name": "r²SCAN+rVV10 supercell at one k-point, searched from several starting structures in PBEsol, corrected for its size, and set against HSE06's band edges", "program": "VASP 6.6.1, with our DFT code for the band edges and the permittivity, and pydefect 0.10.1 for the correction", "known_error": "Hydrogen's levels were 0.07 eV from measured ones on average in eight semiconductors; formation energies were 0.5 eV off for Schottky and Frenkel pairs, nearly all in halides, and a like calculation of neutral oxygen vacancies was 0.8 eV off."}, "notes": ["Charges from +1 to −1 were calculated, in a supercell of 48 atoms whose images lie 11.6 Å apart. There, at one mean-value k-point, away from Γ, VASP relaxed twelve defect structures with PBEsol, and then, with r²SCAN+rVV10, the best at each charge that the defect held. A relaxation stops, often at its first step in the second functional, once it is predicted to gain under 4 meV more in the first or 8 meV in the second, and that gain is counted. One that runs out of steps may have up to 50 meV left. The size correction (after Kumagai and Oba) uses a static permittivity of 11.6 to 12.0 by axis.", "H₂ is taken as no richer than at 1000 K and 1 bar, and all else is at 0 K.", "Only its likeliest places were calculated, so a lower one may have been missed. Only the nearest neighbours are listed, so longer bonds may be left out.", "The remaining notes are on the crystal's structure and ground state.", "r²SCAN+rVV10 puts Cu's and Ag's filled d levels too high, so such a compound's gap is typically 0.6 to 1.1 eV too narrow, and can close.", "With spin–orbit coupling a gap in r²SCAN+rVV10 is usually too narrow, so it needn't be nearer the real one than the gap without."], "structure": {"cell": {"a": 13.197, "b": 6.291, "c": 6.198, "beta": 117.02}, "sites": [["Ag", "4c", 0.1179, 0, 0.857], ["Ga", "4c", 0.1218, 0.4778, 0.3822], ["Te", "2a", 0, 0.7118, 0], ["Te", "4c", 0.2499, 0.7345, 0.7341], ["Se", "2b", 0, 0.2663, 0.5]], "relaxed_in": "r²SCAN+rVV10", "starting_structure": "a calculated one from the Open Quantum Materials Database"}, "values": {"host_band_gap_eV": 1.26, "stable_charges": [1, -1], "transition_levels": [{"charges": "+1/-1", "above_valence_band_eV": 0.7, "below_conduction_band_eV": 0.55}], "formation_energy_with_fermi_level_at_valence_band_top_eV": {"+1": 1.1, "-1": 2.51}, "formation_energy_with_fermi_level_in_mid_gap_eV": 1.73, "growth_for_these_energies": {"favours_the_defect": "most", "chemical_potentials_from_elements_at_0_K_eV": {"H": -0.71}, "in_equilibrium_with": ["H₂ gas at 1000 K and 1 bar"]}}, "ground_state": {"method": "r²SCAN+rVV10", "program": "our DFT code", "energy_above_hull_meV_per_atom": 9, "magnetic_order": "none"}, "notes_on_the_results": {"notes": ["Aligned by the mean electrostatic potential, HSE06's valence-band top lies 0.28 eV below r²SCAN+rVV10's, and its conduction-band bottom 0.23 eV above r²SCAN+rVV10's, whose gap is 0.75 eV with the supercell's settings. These values leave out spin–orbit coupling, which narrows the ground state's gap by 0.14 eV. Unless it is said below, a deep level stays put while those edges move, so its depth changes by that edge's shift.", "The level (+1/−1) takes more than one electron at once (negative U), and there the charge 0 lies 0.54 eV higher by a hydrogen-like estimate.", "At a charge of +1, it has 1 Se at 1.54 Å. At a charge of −1, it has 1 Ga at 1.57 Å, and one Ga atom has moved 1.2 Å towards it."]}, "run_times": {"this_property": ["Our DFT code, r²SCAN single point, 2 runs (8 atoms): 12 s (48 k-points) and 27 s (180 k-points) on 4 vCPUs (AMD EPYC).", "Our DFT code, r²SCAN single point with band energies (8 atoms, 120 k-points, bands at 157 k-points): 16 s on 16 vCPUs (AMD EPYC).", "Our DFT code, r²SCAN single point with band energies, 2 runs (8 atoms): 22 s (120 k-points, bands at 5 k-points) and 23 s (75 k-points, bands at 4 k-points) on 4 vCPUs (AMD EPYC).", "Our DFT code, HSE06 single point with band energies (8 atoms, 75 k-points, bands at 1 k-point): 2.2 min on 16 vCPUs (AMD EPYC).", "Our DFT code, HSE06 single point (8 atoms, 75 k-points): 2.1 min on 16 vCPUs (AMD EPYC).", "Our DFT code, r²SCAN DFPT Γ-point phonons, permittivity and Born charges with their ground state (8 atoms, 180 k-points, further k-points of its own for the field's response): 4.6 min on 16 vCPUs (AMD EPYC).", "pydefect, finite-size charge corrections, 15 runs: 2 to 4 s each on 4 vCPUs (AMD EPYC), summing to 38 s.", "Its runs, timed or not, include those on the perfect crystal, and any on an element, but not those behind its hull of competing phases."]}}